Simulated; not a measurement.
{"formula": "CuCdAlTe3", "space_group": "Cm", "property": "point defect", "of": {"defect": "interstitial H"}, "method": {"name": "r²SCAN+rVV10 supercell at one k-point, searched from several starting structures in PBEsol, corrected for its size, and set against HSE06's band edges", "program": "VASP 6.6.1, with our DFT code for the band edges and the permittivity, and pydefect 0.10.1 for the correction", "known_error": "Hydrogen's levels were 0.07 eV from measured ones on average in eight semiconductors; formation energies were 0.5 eV off for Schottky and Frenkel pairs, nearly all in halides, and a like calculation of neutral oxygen vacancies was 0.8 eV off."}, "notes": ["Charges from +1 to −1 were calculated, in a supercell of 48 atoms whose images lie 10.7 Å apart. There, at one mean-value k-point, away from Γ, VASP relaxed twelve defect structures with PBEsol, and then, with r²SCAN+rVV10, the best at each charge that the defect held. A relaxation stops, often at its first step in the second functional, once it is predicted to gain under 4 meV more in the first or 8 meV in the second, and that gain is counted. One that runs out of steps may have up to 50 meV left. The size correction (after Kumagai and Oba) uses a static permittivity of 10.5 to 10.7 by axis.", "H₂ is taken as no richer than at 1000 K and 1 bar, and all else is at 0 K.", "Only its likeliest places were calculated, so a lower one may have been missed. Only the nearest neighbours are listed, so longer bonds may be left out.", "The remaining notes are on the crystal's structure and ground state.", "r²SCAN+rVV10 puts Cu's and Ag's filled d levels too high, so such a compound's gap is typically 0.6 to 1.1 eV too narrow, and can close."], "values": {"host_band_gap_eV": 1.51, "stable_charges": [1, -1], "transition_levels": [{"charges": "+1/-1", "above_valence_band_eV": 0.41, "below_conduction_band_eV": 1.1}], "formation_energy_with_fermi_level_at_valence_band_top_eV": {"+1": 1.28, "0": 1.98, "-1": 2.1}, "formation_energy_with_fermi_level_in_mid_gap_eV": 1.34, "growth_for_these_energies": {"favours_the_defect": "most", "chemical_potentials_from_elements_at_0_K_eV": {"H": -0.71}, "in_equilibrium_with": ["H₂ gas at 1000 K and 1 bar"]}, "capture_of_a_carrier": {"charge_before": 1, "captures": "electron", "zero_phonon_line_eV": 0.81, "relaxation_energy_eV": 0.99, "mean_phonon_energy_meV": 45, "huang_rhys_factor": null, "classical_barrier_to_nonradiative_capture_eV": 0.01, "emission_peak_if_radiative_eV": null, "emission_width_at_300_K_eV": null}}, "structure": {"cell": {"a": 14.451, "b": 4.342, "c": 6.21, "beta": 115.33}, "sites": [["Cu", "2a", 0, 0, 0], ["Cd", "2a", 0.3326, 0, 0.3168], ["Al", "2a", 0.6598, 0, 0.6341], ["Te", "2a", 0.1513, 0, 0.8802], ["Te", "2a", 0.5046, 0, 0.2199], ["Te", "2a", 0.8347, 0, 0.606]], "relaxed_in": "r²SCAN+rVV10", "starting_structure": "a calculated one, made by putting other elements into a structure from the Materials Project or the Crystallography Open Database and relaxing it with the learned potential PET-OMat"}, "ground_state": {"method": "r²SCAN+rVV10", "program": "our DFT code", "energy_above_hull_meV_per_atom": 16, "magnetic_order": "none"}, "repeats": [{"of": "the study of a defect", "report": ["Where the record gives no value, any figure that this repeat has for it isn't a value either.", "With r²SCAN+rVV10, our DFT code recomputed the charge states that are stable or nearly so, on VASP's structures, with its own PAW files and elemental energies. The conditions of growth, the permittivity and HSE06's shift of the band edges weren't recomputed. Our DFT code's orbitals weren't examined, so VASP's runs decide which states count, and which of them move with a band edge. VASP's values are in brackets. Counting from the valence-band top, it has (+1/−1) at 0.42 eV (0.41 eV). The defect's formation energy in mid-gap is 1.36 eV (1.34 eV), and its cost as H⁺ at the valence-band top is 1.28 eV (1.28 eV), and its emission peaks at 0.00 eV (0.00 eV). The light is that of the transition that was picked from VASP's levels, and its relaxation is 0.98 eV (0.99 eV).", "The repeat doesn't remove any doubt that the notes give."], "run_times": {"this_calculation": ["Our DFT code, r²SCAN+rVV10 single point, 5 runs (1 k-point): from 28 s (49 atoms, charged cell) to 59 s (49 atoms, spin-polarised) on 4 vCPUs (AMD EPYC), summing to 3.4 min.", "pydefect, finite-size charge corrections, 3 runs: 2 s each on 4 vCPUs (Intel Xeon), summing to 6 s.", "Our DFT code, r²SCAN+rVV10 single point with band energies, 2 runs (6 atoms, 135 k-points): 15 s (bands at 4 k-points) and 19 s (bands at 26 k-points) on 4 vCPUs (AMD EPYC).", "Together these used 16 vCPU-minutes."]}}], "notes_on_the_results": {"notes": ["Aligned by the mean electrostatic potential, HSE06's valence-band top lies 0.43 eV below r²SCAN+rVV10's, and its conduction-band bottom 0.10 eV above r²SCAN+rVV10's, whose gap is 0.98 eV with the supercell's settings. These values leave out spin–orbit coupling, which narrows the ground state's gap by 0.10 eV. Unless it is said below, a deep level stays put while those edges move, so its depth changes by that edge's shift.", "The level (+1/−1) takes more than one electron at once (negative U), and there the charge 0 lies 0.29 eV higher.", "At a charge of +1, it has 1 Cu at 1.53 Å. At a charge of −1, it has 2 Al at 1.71 to 1.74 Å, and 2 Al atoms have moved 0.7 Å towards it.", "At a charge of +1 the defect can capture an electron from the conduction-band bottom, which frees 0.81 eV. The atoms then move, by 9.2 amu^½ Å in mass-weighted distance, and give 0.99 eV to phonons, which is more than that, so it gives off no light. Of that relaxation, 0.04 eV is the correction for the cell's size, mostly for the ions' polarisation beyond it. The motion and its forces are only those within the cell. By the forces that set off that motion, the phonons' mean energy is 45 meV, and so the Huang–Rhys factor is 22. The two states' parabolas cross 0.01 eV up, which is the classical barrier to capture without light. Any error in HSE06's gap passes into these energies. This capture is at the level (+1/0), 0.70 eV above the valence-band top and 0.81 eV below the conduction-band bottom. That isn't among the levels above, since the state at a charge of 0 misses being stable by 0.29 eV where it comes nearest. In that state, with one unpaired electron and 34% of the atoms' spin on one Cu, it has 1 Cu at 1.64 Å and 1 Al at 1.83 Å. Stiff modes rule the phonons' mean energy, and far softer ones the atoms' motion, so that Huang–Rhys factor can't be trusted. In our tests in GaN, this method's emission peaks were 0.15 to 0.9 eV too low."]}, "run_times": {"this_property": ["Our DFT code, r²SCAN single point, 2 runs (6 atoms): 11 s (48 k-points) and 22 s (243 k-points) on 4 vCPUs (AMD EPYC).", "Our DFT code, r²SCAN single point with band energies, 3 runs (6 atoms): from 10 s (48 k-points, bands at 5 k-points) to 23 s (48 k-points, bands at 110 k-points) on 4 vCPUs (AMD EPYC), summing to 46 s.", "Our DFT code, HSE06 single point with band energies (6 atoms, 72 k-points, bands at 1 k-point): 59 s on 16 vCPUs (AMD EPYC).", "Our DFT code, r²SCAN DFPT Γ-point phonons, permittivity and Born charges with their ground state (6 atoms, 135 k-points, further k-points of its own for the field's response): 52 s on 16 vCPUs (AMD EPYC).", "pydefect, finite-size charge corrections, 20 runs: 2 to 3 s each on 4 vCPUs, summing to 49 s.", "Its runs, timed or not, include those on the perfect crystal, and any on an element, but not those behind its hull of competing phases."]}}